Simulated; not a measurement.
{"film": "amorphous In–Ga–Zn oxide (In:Ga:Zn = 1:3:6)", "defect": "one H in an oxygen vacancy", "method": "Plane-wave PAW DFT in VASP 6.6.1, with the potentials In_d, Ga_d_GW, Zn, O and H, at 450 eV, in a periodic amorphous cell of about 72 metal atoms, made self-consistent at the one k-point (¼, ¼, ¼). Each run begins with a rough one in PBEsol, which in a charged cell gives a BRMIX warning, as it starts from neutral atoms. Every run is a single point at a structure that r²SCAN relaxed in our DFT code, in a cell that a learned potential had quenched. A defect's structure is a minimum from a search about one site. It needn't be the lowest there, nor its charge the stable one. The cell has one defect for about 100 O, and a uniform background cancels any charge. Its O are matched to the perfect film's by the least movement, which also names any vacant site, and a distance from the defect is from the nearest of that site and its H. r²SCAN and LAK are meta-GGAs, and HSE06 is a screened hybrid. A hyperfine coupling, as ESR or ENDOR sees it, is between the cell's one unpaired electron and a nucleus, with the atoms at rest, scalar relativity and no spin–orbit coupling. It has an isotropic (Fermi contact) part and a dipolar one, and its principal values include both. The core's polarisation is included for O, and left out for the metals. The nuclear g-factors are 5.586 for ¹H, −0.758 for ¹⁷O, 1.231 for ¹¹⁵In, 1.344 for ⁶⁹Ga and 0.350 for ⁶⁷Zn, from PySCF's table. An atom's spin is that within its own sphere, so the atoms' spins add up to less than one, and H's small sphere holds only about 37% of a neutral H atom's. The spread is the share of the atoms over which the spin lies, by the participation ratio of their spins' sizes. The pattern's standard deviation is that in field of all the ESR lines together, resolved splittings included, from the couplings of all the cell's In, Ga and H, taken as those isotopes, over all directions, at a g of 2 and in a much greater field. It isn't one line's width, and where one nucleus gives most of it, ESR may see separate lines. In, Ga and Zn count as bonded to O within 2.65, 2.35 and 2.5 Å, and to H within 2.45, 2.2 and 2.25, and H to O within 1.3.", "film's_making": "The film is modelled by 8 cubic, periodic and stoichiometric cells of 154 atoms, with no surface and no hydrogen of their own. A learned potential cooled each from a melt, at 10 K/ps from 1,900 to 700 K, at no pressure. r²SCAN relaxed the cells to zero pressure, though a cube keeps a shear stress of about 1 GPa, and aged them: it put a vacancy (neutral, and +2) or a proton at each O, or a hydride beside each metal atom, relaxed, undid that and relaxed again, and kept any form that was over 0.04 eV lower with no O–O or metal–metal bond. A wider search can still find lower ones. A sputtered or ALD film isn't made so, and its structure may differ.", "known_errors": "Such a form is almost never the stable one, and many sites have none. Of about 2,100, 99% lay over the mean of the two neighbouring charges in HSE06, and a neutral H atom by 1.7 to 3.2 eV. In eight small radicals in r²SCAN, each element's largest principal values were on average within 3% of those of PySCF with all electrons. In another, whose spin lies in a p orbital of O, r²SCAN's isotropic part there was 50% too large, and HSE06's 4%. At a Zn with spin in its d shell, the core's term that is left out can exceed the isotropic coupling. In six defects' cells in r²SCAN, four k-points moved the largest isotropic coupling by at most 3%, though in three the gap closed, so a larger cell, which wasn't tried, might not hold the electron so. LAK's and HSE06's values are at r²SCAN's structure, and would differ at their own. No second code has repeated a film.", "lab_check": "Against the largest principal values at ten nuclei, of interstitial Zn in ZnSe, H in CaF₂, muonium in MgO and the radicals ZnH, GaO and InO, HSE06's median miss was 5%, with eight within 30%, which passes our bars of 15% and three quarters. r²SCAN's was 5%, and LAK's 6%. But the only Ga and In among them, in GaO and InO, were 46 and 68% too small in HSE06, 30 and 44% in r²SCAN, and 10 and 12% in LAK. We found no measured coupling of a vacancy, or in a film.", "series": "Hyperfine couplings: single H atoms in oxygen vacancies in amorphous In–Ga–Zn oxide (In:Ga:Zn = 1:3:6)", "cell": {"name": "cell 4, site 70", "atoms_with_no_defect": "In7 Ga21 Zn42 O84", "side_Å": 12.47, "film's_density_g/cm³": 5.44}, "charge": "0", "hydrogen_is": "H on metal", "metals_about_the_vacant_site_in_the_perfect_film": "Ga2Zn2", "atoms_within_4_Å_of_the_defect_or_described_below,_by_their_numbers_in_this_cell,_xyz_in_Å": "the vacant site: -0.23 -0.03 -0.17; H 153: 0.00 0.00 0.00; Ga 22: 0.28 -0.05 1.56; Ga 15: 1.42 0.15 -1.53; Zn 61: -1.10 2.25 -0.54; O 152: 0.23 1.55 -2.02; O 150: 2.48 0.66 -0.05; O 141: -1.15 -0.91 2.31; O 148: -2.25 1.62 0.87; Zn 51: -2.71 -0.33 1.23; Zn 68: -0.97 -2.80 -0.48; O 78: -2.49 -1.85 0.00; O 110: 1.77 -1.17 2.00; O 108: 0.65 1.50 2.53; O 139: 0.81 -3.08 -0.04; O 87: 0.53 3.26 0.07; Ga 9: 3.21 -0.81 0.86; O 140: -2.21 -1.03 -3.02; Zn 65: 0.67 -3.00 2.14; Ga 10: 0.84 3.26 1.87; Zn 66: -3.82 -1.11 -1.28; O 125: 2.83 -0.07 -2.71; Zn 53: 1.50 3.21 -1.68; Zn 35: -0.63 -1.53 -3.84; In 0: 2.07 -2.98 -1.67; Zn 69: 2.95 1.29 -4.07", "about_this_form": ["The perfect film here is a lower form of the cell, to which the search for this defect led."], "electrons": "one more than O²⁻, OH⁻, H⁻ and H₂ need", "energy_over_the_mean_of_the_two_neighbouring_charges'_forms_in_HSE06_in_dft,_which_is_positive_if_this_form_is_never_the_stable_one_eV": 1.6, "spin's_spread": {"r²SCAN": 0.06, "LAK": 0.058, "HSE06": 0.053}, "atom_with_the_most_spin_in_its_sphere": {"r²SCAN": "Ga 15", "LAK": "Ga 15", "HSE06": "Ga 15"}, "nuclei,_which_are_any_H_and_the_atoms_with_the_most_spin_or_contact_density": [{"nucleus": "¹H of atom 153", "neighbours_(and_how_many_O_each_metal_has)": "Ga at 1.59 Å (3 O), Ga at 2.09 Å (3 O); nearest O at 2.56 and 2.56 Å", "spin_in_s,_p_and_d": {"r²SCAN": "0.007 0.002 0.000", "LAK": "0.006 0.002 0.000", "HSE06": "0.006 0.002 0.000"}, "isotropic_coupling_MHz": {"r²SCAN": 26.6, "LAK": 22.5, "HSE06": 23.5}, "principal_values_MHz": {"r²SCAN": [21.5, 22.3, 36.0], "LAK": [17.4, 18.2, 32.0], "HSE06": [18.1, 19.0, 33.3]}}, {"nucleus": "⁶⁹Ga of atom 15", "neighbours": "O at 1.86, 1.89 and 1.91 Å; H at 2.09 Å; nearest metal Zn at 3.07 Å", "from_the_defect_Å": 2.09, "in_the_perfect_film": "O at 1.90, 1.92, 1.93, 1.96 and 2.01 Å; nearest metal Zn at 3.01 Å", "moved_from_there_Å": 0.2, "spin_in_s,_p_and_d": {"r²SCAN": "0.076 0.079 0.007", "LAK": "0.078 0.079 0.006", "HSE06": "0.076 0.080 0.009"}, "isotropic_coupling_MHz": {"r²SCAN": 1480, "LAK": 1520, "HSE06": 1448}, "principal_values_MHz": {"r²SCAN": [1427, 1429, 1585], "LAK": [1463, 1465, 1633], "HSE06": [1393, 1395, 1554]}}, {"nucleus": "¹⁷O of atom 139", "neighbours_(and_how_many_O_each_metal_has)": "Zn at 1.85 Å (3 O), In at 2.07 Å (4 O), Zn at 2.16 Å (4 O), Zn at 2.18 Å (5 O)", "from_the_defect_Å": 3.18, "in_the_perfect_film": "Zn at 2.00 Å (5 O), Ga at 2.01 Å (5 O), In at 2.05 Å (5 O), Zn at 2.07 Å (4 O)", "moved_from_there_Å": 2.37, "spin_in_s,_p_and_d": {"r²SCAN": "0.005 0.076 0.000", "LAK": "0.005 0.080 0.000", "HSE06": "0.006 0.076 0.000"}, "isotropic_coupling_MHz": {"r²SCAN": -44.4, "LAK": -47.3, "HSE06": -46.1}, "principal_values_MHz": {"r²SCAN": [-29.4, -29.7, -74.2], "LAK": [-32.9, -33.1, -76.1], "HSE06": [-30.7, -31.1, -76.5]}}, {"nucleus": "¹⁷O of atom 125", "neighbours_(and_how_many_O_each_metal_has)": "Ga at 1.86 Å (3 O), Zn at 1.93 Å (5 O), Zn at 1.99 Å (4 O)", "from_the_defect_Å": 3.92, "in_the_perfect_film": "Ga at 1.90 Å (5 O), Zn at 1.92 Å (5 O), Zn at 1.95 Å (4 O)", "moved_from_there_Å": 0.14, "spin_in_s,_p_and_d": {"r²SCAN": "0.007 0.073 0.000", "LAK": "0.008 0.077 0.000", "HSE06": "0.008 0.072 0.000"}, "isotropic_coupling_MHz": {"r²SCAN": -65.4, "LAK": -68.7, "HSE06": -64.0}, "principal_values_MHz": {"r²SCAN": [-50.6, -50.9, -94.7], "LAK": [-54.3, -54.6, -97.4], "HSE06": [-49.2, -49.4, -93.3]}}, {"nucleus": "¹¹⁵In of atom 0", "neighbours": "O at 2.05, 2.07, 2.16 and 2.18 Å; nearest metal Zn at 3.04 Å", "from_the_defect_Å": 3.99, "in_the_perfect_film": "O at 2.04, 2.05, 2.09, 2.22 and 2.50 Å; nearest metal Ga at 3.01 Å", "moved_from_there_Å": 0.27, "spin_in_s,_p_and_d": {"r²SCAN": "0.015 0.020 0.012", "LAK": "0.014 0.020 0.012", "HSE06": "0.018 0.021 0.012"}, "isotropic_coupling_MHz": {"r²SCAN": 461, "LAK": 395, "HSE06": 490}, "principal_values_MHz": {"r²SCAN": [429, 437, 517], "LAK": [362, 368, 456], "HSE06": [455, 462, 552]}}, {"nucleus": "⁶⁹Ga of atom 22", "neighbours": "O at 1.83, 1.86 and 1.92 Å; H at 1.59 Å; nearest metal Zn at 3.02 Å", "from_the_defect_Å": 1.59, "in_the_perfect_film": "O at 1.82, 1.83, 1.87 and 1.93 Å; nearest metal Zn at 3.07 Å", "moved_from_there_Å": 0.19, "spin_in_s,_p_and_d": {"r²SCAN": "0.011 0.015 0.001", "LAK": "0.011 0.015 0.001", "HSE06": "0.011 0.014 0.002"}, "isotropic_coupling_MHz": {"r²SCAN": 209, "LAK": 209, "HSE06": 202}, "principal_values_MHz": {"r²SCAN": [199, 200, 228], "LAK": [200, 200, 229], "HSE06": [192, 192, 220]}}, {"nucleus": "⁶⁷Zn of atom 69", "neighbours": "O at 1.93, 1.95, 2.02, 2.25 and 2.32 Å; nearest metal Ga at 2.99 Å", "from_the_defect_Å": 5.19, "in_the_perfect_film": "O at 1.92, 1.94, 2.05, 2.22 and 2.32 Å; nearest metal Ga at 2.96 Å", "moved_from_there_Å": 0.07, "spin_in_s,_p_and_d": {"r²SCAN": "0.004 0.002 0.002", "LAK": "0.003 0.002 0.002", "HSE06": "0.003 0.002 0.001"}, "isotropic_coupling_MHz": {"r²SCAN": 16.2, "LAK": 15.0, "HSE06": 14.2}, "principal_values_MHz": {"r²SCAN": [15.4, 15.7, 17.6], "LAK": [14.2, 14.4, 16.3], "HSE06": [13.6, 13.7, 15.4]}}], "ESR_pattern's_standard_deviation_mT": {"whole": {"r²SCAN": 76.4, "LAK": 73.7, "HSE06": 77.2}, "without_the_nucleus_that_adds_most": {"r²SCAN": 48.2, "LAK": 41.7, "HSE06": 51.1}}, "run_times": ["r²SCAN single point with spin, and hyperfine couplings, in VASP (154 atoms): 1,300 s on 16 vCPUs (Intel Xeon).", "LAK single point with spin, and hyperfine couplings, in VASP (154 atoms): 2,058 s on 16 vCPUs (AMD EPYC).", "HSE06 single point with spin, and hyperfine couplings, in VASP (154 atoms): 3,075 s on 32 vCPUs (Intel Xeon)."]}